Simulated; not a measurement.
{"formula": "Li4MnV3(PO4)4", "space_group": "Pm", "property": "band gap", "method": {"name": "HSE06, without phonons or spin–orbit coupling", "program": "dft", "known_error": "In our tests on 44 magnetic insulators of 3d metals, HSE06 missed the measured gap, mostly an edge of absorption, by 0.7 eV on average, and was usually too wide."}, "notes": ["The least direct gap is taken within one spin.", "Excitations within a partly filled d shell can absorb light far below this gap.", "Coordinates of k are in the reciprocal axes of the conventional cell.", "The remaining notes are on the crystal's structure and ground state.", "r²SCAN+U can choose the wrong magnetic order, or give one to a crystal that really has none."], "caution": "The crystal's structure or ground state is in some doubt; see the notes after the results.", "values": {"band_gap_eV": 3.94, "gap_type": "indirect", "valence_top_at": "zone-boundary point k = (0.5, 0.5, 0.5)", "conduction_bottom_at": "Γ", "least_direct_gap_eV": 4.03, "least_direct_gap_at": "Γ", "sizes_of_the_largest_moments_within_atomic_spheres_μB": {"Mn": 4.25, "V": 2.3}}, "structure": {"cell": {"a": 4.706, "b": 6.037, "c": 10.368, "beta": 89.97}, "sites": [["Li", "2c", 0, 0.2487, 0], ["Li", "2c", 0.5006, 0.2518, 0.498], ["Mn", "1a", 0.9748, 0, 0.7221], ["V", "1a", 0.5232, 0, 0.2255], ["V", "1b", 0.0216, 0.5, 0.2733], ["V", "1b", 0.4799, 0.5, 0.7758], ["P", "1a", 0.0921, 0, 0.4079], ["P", "1a", 0.4116, 0, 0.9124], ["P", "1b", 0.5906, 0.5, 0.0907], ["P", "1b", 0.9117, 0.5, 0.5906], ["O", "1a", 0.2132, 0, 0.5458], ["O", "1a", 0.2892, 0, 0.0503], ["O", "1a", 0.7352, 0, 0.9074], ["O", "1a", 0.7684, 0, 0.4043], ["O", "1b", 0.2352, 0.5, 0.596], ["O", "1b", 0.2672, 0.5, 0.0958], ["O", "1b", 0.7111, 0.5, 0.9526], ["O", "1b", 0.7925, 0.5, 0.4524], ["O", "2c", 0.2285, 0.2035, 0.3386], ["O", "2c", 0.2772, 0.2033, 0.8427], ["O", "2c", 0.7281, 0.2971, 0.1606], ["O", "2c", 0.7741, 0.2978, 0.6607]], "relaxed_in": "r²SCAN+U (U = 1.7 eV on Mn and 1 eV on V)", "starting_structure": "a calculated one from the Materials Project"}, "ground_state": {"method": "r²SCAN+U", "program": "dft", "energy_above_hull_meV_per_atom": 10, "band_gap_eV": 3.0, "magnetic_order": "ferrimagnetic", "kind_of_order_is_decided_in_this_method": false}, "notes_on_the_results": {"notes": ["Both edges belong to the majority spin.", "The remaining notes are on the crystal's structure and ground state.", "The magnetic order is undecided, since the lowest states are too close to rank with confidence."]}, "run_times": {"this_property": ["HSE06 single point with band energies (28 atoms, 30 k-points, bands at 7 k-points, spin-polarised): 1.7 min on 16 vCPUs (Intel Xeon)."]}}